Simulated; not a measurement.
{"formula": "PbVF7", "space_group": "P-1", "property": "spin–orbit splittings at the band edges", "method": {"name": "r²SCAN with spin–orbit coupling", "program": "dft", "known_error": "In our tests on 11 semiconductors with no atom heavier than tellurium, r²SCAN's split-off energies were typically 5% under the measured ones (in Carrier and Wei, arXiv:cond-mat/0403409), while its gaps are usually too narrow, and its spin splittings have had only one test against measurement (Sakano et al., arXiv:1205.3005)."}, "notes": ["The bands, and so the gap, were made self-consistent with spin–orbit coupling, with no atom moved.", "The crystal has an inversion, which with time reversal keeps every level twofold, so no band's spins are split.", "Coordinates of k are in the reciprocal axes of the conventional cell.", "The remaining notes are on the crystal's structure and ground state.", "The gap of a halide in r²SCAN+rVV10 is typically 25 to 35% too narrow, by our tests."], "caution": "The crystal's structure or ground state is in some doubt; see the notes after the results.", "values": {"r²SCAN_gap_without_the_coupling_eV": 2.19, "r²SCAN_gap_with_the_coupling_eV": 2.23, "valence_top_at": "zone-boundary point k = (0, 0.5, −0.5)", "conduction_bottom_at": "zone-boundary point k = (0.5, 0, −0.5)", "valence_spin_splitting_meV": 0, "valence_spin_splitting_coefficient_α_eV_Å": 0, "conduction_spin_splitting_meV": 0, "conduction_spin_splitting_coefficient_α_eV_Å": 0}, "structure": {"cell": {"a": 4.618, "b": 7.221, "c": 7.334, "alpha": 105.88, "beta": 102.43, "gamma": 90.64}, "sites": [["Pb", "2i", 0.1633, 0.3564, 0.2866], ["V", "2i", 0.3518, 0.1822, 0.7831], ["F", "2i", 0.0661, 0.0576, 0.8388], ["F", "2i", 0.1235, 0.1858, 0.554], ["F", "2i", 0.2078, 0.4066, 0.8938], ["F", "2i", 0.2816, 0.571, 0.5909], ["F", "2i", 0.3606, 0.6864, 0.2689], ["F", "2i", 0.418, 0.7992, 0.9836], ["F", "2i", 0.5135, 0.039, 0.3216]], "relaxed_in": "r²SCAN+rVV10", "starting_structure": "a guess, made by putting other elements into another crystal's structure, and relaxing or resizing it with learned potentials"}, "ground_state": {"method": "r²SCAN+rVV10", "program": "dft", "energy_above_hull_meV_per_atom": 0, "magnetic_order": "none"}, "notes_on_the_results": {"notes": ["Without the coupling, neither edge is a threefold level that lies clear of the other bands, so no split-off energy is given.", "The remaining notes are on the crystal's structure and ground state.", "Learned potentials relaxed some other structures of this formula and put them higher, and DFT didn't calculate them, so one may still be lower."]}, "run_times": {"this_property": ["r²SCAN single point (18 atoms, 45 k-points): 19 s on 4 vCPUs (Intel Xeon).", "r²SCAN single point (18 atoms, 160 k-points): 21 s on 16 vCPUs (Intel Xeon).", "r²SCAN single point with band energies, 2 runs (18 atoms, 45 k-points): 6 s (bands at 52 k-points) and 14 s (bands at 171 k-points) on 16 vCPUs.", "r²SCAN single point with band energies (18 atoms, 45 k-points, bands at 15 k-points): 23 s on 4 vCPUs (Intel Xeon).", "r²SCAN+SOC single point with band energies (18 atoms, 45 k-points, with a search for the band edges over many further k-points): 28 s on 16 vCPUs (Intel Xeon).", "Together these used 21 vCPU-minutes."]}}